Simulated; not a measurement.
{"formula": "FePdIrO6", "space_group": "P-31c", "property": "magnetocrystalline anisotropy and orbital moments", "method": {"name": "r²SCAN with spin–orbit coupling, by second variation with a local stand-in for r²SCAN's exchange–correlation kernel in the spins' response", "program": "dft", "known_error": "On 20 ferromagnetic metals in our tests, given their measured structures and orders, it had the measured easy direction for 15 and the anisotropy constant within a factor of two for 10, but another order can reverse its sign."}, "notes": ["The finest k-mesh has 2,560 points, with 110 empty bands and a smearing of 0.1 eV.", "The remaining notes are on the crystal's structure and ground state.", "The magnetic orders were compared without spin–orbit coupling, which is strong on Ir, and can change which is lowest.", "r²SCAN+U can choose the wrong magnetic order, or give one to a crystal that really has none."], "caution": "The crystal's structure or ground state is in some doubt; see the notes after the results.", "structure": {"cell": {"a": 5.028, "c": 8.585}, "sites": [["Fe", "2c", "1/3", "2/3", 0.25], ["Pd", "2b", 0, 0, 0], ["Ir", "2d", "2/3", "1/3", 0.25], ["O", "12i", 0.0034, 0.3489, 0.6268]], "relaxed_in": "r²SCAN+U (U = 2.5 eV on Fe)", "starting_structure": "a calculated one from the Alexandria database"}, "values": {"anisotropy_constant_MJ_per_m3": null}, "ground_state": {"method": "r²SCAN+U", "program": "dft", "energy_above_hull_meV_per_atom": 84, "magnetic_order": "ferrimagnetic"}, "notes_on_the_results": {"notes": ["None of the figures below is given as a value, since it is an oxide or a halide that comes out as a metal, which is often false and then spoils the anisotropy.", "Spin–orbit coupling is added to the collinear state by second variation. In r²SCAN the spin moments within atomic spheres are Fe 3.51, Pd 0.17, Ir −0.55 μB. This calculation leaves out the U, so its moments and gap differ from the ground state's. The net spin moment gives μ₀M = 0.37 T. The magnetic atoms are taken to be those of Fe and Ir.", "The easy axis comes out as c. Spins at right angles to it, along [1 −1 0], cost 6.27 meV per magnetic atom more, so K = 21.39 MJ/m³, to within about 0.35 from the k-points and their smearing.", "Orbital moments within atomic spheres, in second variation, with the spins along c and then along [1 −1 0], and positive where parallel to the atom's spin: Fe −0.011 and 0.025; Pd 0.019 and 0.002; Ir 0.031 and 0.053; O 0.005 and 0.007 μB.", "In the calculated order, spins are opposed in all of the Fe–Ir pairs at 2.90 Å. The real crystal's pattern can be another.", "The remaining notes are on the crystal's structure and ground state.", "The crystal comes out as a metal with its U, which suits insulators: a U favours moments, and an order of charges or orbitals that would open a gap can be missed."]}, "run_times": {"this_property": ["r²SCAN single point with force-theorem magnetic anisotropy, 2 runs (18 atoms, 320 k-points, spin-polarised): 53 s and 2.4 min (2,560-point k-mesh for the non-self-consistent bands) on 16 vCPUs (AMD EPYC).", "pymatgen, Ewald sums of magnetic dipoles: 1 s on 4 vCPUs (AMD EPYC).", "Together these used 52 vCPU-minutes."]}}